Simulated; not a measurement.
{"formula": "SrBeF4", "space_group": "P2_1/c", "property": "band gap under pressure", "method": {"name": "r²SCAN, from cells of slightly less and more volume with the shape and atoms relaxed, at 0 K", "program": "dft", "known_error": "In our tests of r²SCAN on nine mostly stiff crystals without moments, the gap's dE/d ln V was on average 1.0 eV from the measured one and its dE/dP 7 meV per GPa, though a soft crystal's error per GPa can be many times that."}, "notes": ["The remaining notes are on the crystal's structure and ground state.", "The gap of a halide in r²SCAN is typically 25 to 35% too narrow, by our tests."], "values": {"gap_slope_with_pressure_meV_per_GPa": 83.8, "gap_slope_with_log_volume_eV": -4.69, "least_direct_gap_slope_with_log_volume_eV": -4.69, "hydrostatic_bulk_modulus_GPa": 56.0}, "structure": {"cell": {"a": 5.315, "b": 8.209, "c": 8.572, "beta": 127.76}, "sites": [["Sr", "4e", 0.0357, 0.1907, 0.3334], ["Be", "4e", 0.4318, 0.5475, 0.6835], ["F", "4e", 0.2064, 0.0889, 0.6794], ["F", "4e", 0.2395, 0.6811, 0.528], ["F", "4e", 0.3036, 0.5464, 0.8047], ["F", "4e", 0.4105, 0.1221, 0.1009]], "relaxed_in": "r²SCAN", "starting_structure": "a calculated one from the Materials Project"}, "ground_state": {"method": "r²SCAN", "program": "dft", "energy_above_hull_meV_per_atom": 7, "band_gap_eV": 8.62, "magnetic_order": "none"}, "notes_on_the_results": {"notes": ["With 2% less and more volume (steps of 0.02 in ln V), and the shape and atoms relaxed, the pressure changes by +1.15 and −1.09 GPa, which is a bulk modulus of 56.0 GPa. Each 1% of volume changes a by 0.59%, b by 0.05% and c by 0.25%, and the angles too.", "The r²SCAN gap changes by +94 meV when squeezed and by −93 meV when stretched, so dE/d ln V is −4.69 eV and dE/dP is 83.8 meV per GPa.", "The gap stays direct, so the least direct gap has nearly the same slope.", "The remaining notes are on the crystal's structure and ground state.", "The crystal lies 7 meV per atom above another structure of this formula, one built by analogy with a form of SrBeH₄, in space group P2_1/c too but with its atoms arranged differently."]}, "run_times": {"this_property": ["r²SCAN relaxation in a fixed cell, 7 runs (24 atoms, 120 k-points): from 13 s (2 steps) to 21 s (4 steps) on 16 vCPUs (AMD EPYC), summing to 2.1 min.", "r²SCAN single point with band energies, 3 runs (24 atoms, 36 k-points, bands at 56 k-points): 8 to 12 s each on 16 vCPUs (AMD EPYC), summing to 31 s.", "Together these used 42 vCPU-minutes."]}}